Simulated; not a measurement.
{"formula": "NbRuAs", "space_group": "P-62m", "property": "orbital make-up of the electronic states", "method": {"name": "r²SCAN, with Löwdin's projections of the states", "program": "our DFT code", "known_error": "In our tests on 61 crystals, our DFT code and VASP agreed within 0.05 eV on a centre and 1 point on a share nine times in ten, but another choice of orbitals often changes a share by 10 to 60% of itself, and typically moves a centre by 0.1 eV, or by 0.3 for an early metal's d and 0.7 for a metal's p."}, "notes": ["Our DFT code projects the states on free atoms' orbitals, made orthogonal by Löwdin's method, and our own script averages over energy, so counts and shares are approximate.", "A shell's centre is the mean energy of the middle 80% of its filled states, over all its element's atoms, and its marks are the means around their 10% and 90% points. Its count includes its share of the bonds, so a formally empty shell has one too.", "Energies are from the Fermi level, and states are counted down to −12 eV, or −17 for Nb 4d, As 4s and As 4p. A shell may have gaps between its marks, so its centre is a mean and needn't be a level. Weight in a distant band can pull a mark far out, and the centre too.", "Densities of states are of both spins, and are converged to about 5%, except beside narrow peaks and in dips. Those at the Fermi level are averaged over about 0.1 eV, so beside a steep edge they take in its tail.", "The rest of the states lies in shells that aren't named, such as most elements' outer s, or in no orbital, as between the atoms. Most metals' empty p shells aren't projected on, so their neighbours' counts and shares take in part of that weight."], "caution": "The crystal's structure or ground state is in some doubt; see the notes after the results.", "structure": {"cell": {"a": 6.415, "c": 3.882}, "sites": [["Nb", "3f", 0.4132, 0, 0], ["Ru", "3g", 0.7472, 0, 0.5], ["As", "1a", 0, 0, 0], ["As", "2d", "1/3", "2/3", 0.5]], "relaxed_in": "r²SCAN", "starting_structure": "a calculated one from the Open Quantum Materials Database"}, "values": {"filled_shells": {"Nb 4d": {"electrons_per_atom": 4.3, "centre_eV": -2.96, "lower_mark_eV": -7.1, "upper_mark_eV": -0.5}, "Ru 4d": {"electrons_per_atom": 7.3, "centre_eV": -2.94, "lower_mark_eV": -5.8, "upper_mark_eV": -0.9}, "As 4s": {"electrons_per_atom": 1.4, "centre_eV": -12.95, "lower_mark_eV": -13.5, "upper_mark_eV": -9.8}, "As 4p": {"electrons_per_atom": 3.4, "centre_eV": -5.37, "lower_mark_eV": -7.0, "upper_mark_eV": -2.4}}, "states_at_the_fermi_level_per_eV_per_atom": 0.75, "mean_states_per_eV_per_atom_in_ranges_from_the_fermi_level": {"−1.5 to 0 eV": 0.62, "−0.3 to 0 eV": 0.64, "0 to 0.3 eV": 0.96, "0 to 1.5 eV": 0.79}, "shares_at_the_fermi_level_percent": {"Nb 4d": 58, "Ru 4d": 33, "As 4p": 4, "As 4s": 1, "the rest": 5}, "states_at_the_fermi_level_per_eV_per_atom_of_its_element": {"Nb 4d": 1.29, "Ru 4d": 0.73, "As 4s": 0.031, "As 4p": 0.079}}, "ground_state": {"method": "r²SCAN", "program": "our DFT code", "energy_above_hull_meV_per_atom": 115, "magnetic_order": "ferromagnetic"}, "notes_on_the_results": {"notes": ["Within 1.5 eV of the Fermi level the density of states, per eV and atom and averaged over about 0.1 eV, is highest (0.99) at +0.20 eV. Within 1.5 eV of the Fermi level it is lowest (0.39) at −0.35 eV.", "The remaining notes are on the crystal's structure and ground state.", "The crystal lies 115 meV per atom above another structure of this formula, one built by analogy with a form of NbRuSb, in space group F-43m.", "DFT often gives a metal weak moments that the real one lacks, so this one's may not be real."]}, "run_times": {"this_property": ["Our DFT code, r²SCAN single point with density of states (9 atoms, 441 k-points, 2,448-point k-mesh for the density of states, spin-polarised): 62 s on 16 vCPUs (Intel Xeon)."]}}